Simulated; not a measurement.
{"material": "amorphous LaAlO₃", "defect": "interstitial Ti", "method": "These results are calculated by density functional theory, in the hybrid HSE06 unless a key names another functional. The film is modelled by 6 periodic cells, with no surface, which were chosen from 8 for a low energy and a wide gap. First the learned potential PET-MAD-S 1.6 quenched them from the melt at about 60 K/ps, with springs to keep hot anions from pairing. r²SCAN then aged each by keeping whichever of over 100 local disturbances lowered it, and r²SCAN+rVV10 relaxed it to zero stress. Plain r²SCAN then relaxed its atoms once more. Each site is a random hollow of a cell. The film only relaxes about the defect, and isn't melted or annealed with it, so an impurity that was there during growth may be bonded otherwise. The search can move the defect by a bond or more, and to another place at each charge. Our plane-wave PAW DFT code relaxed each charge at fixed volume and spin, first in r²SCAN (500 eV) from distorted starts and from the neighbouring charges' structures, and then in HSE06 (450 eV) from the best of those, at the k-point (¼, ¼, ¼), with Γ too for the band edges. Spin–orbit coupling and zero-point motion are left out. Charged cells have Kumagai and Oba's correction, and vertical levels that of Gake et al., both in our own code, with the film's dielectric constants from perturbation theory in r²SCAN, at Γ in one to three of its cells.", "known_error": "In our tests, mostly on vacancies, H and main-group guests in oxides and nitrides, a site's thermodynamic level in HSE06 moved by 0.05 eV in VASP at the same structures (root mean square), by 0.2 in a cell four times as large, and by 0.2 with 60% more starts, which moved a mean of six sites by 0.1. Most hardly moved, and a few by 1 eV or more. Those starts moved HSE06's vertical levels by 0.4 eV, and formation energies in both HSE06 and r²SCAN by 0.2, apart from two sites in Si₃N₄. Where we compared them, HSE06's gaps of such cells lay from about 1.5 eV under measured ones (SiO₂ and AlN) to about 1 over (Nb₂O₅), so whether a level near an edge is in a real film's gap isn't settled.", "check_against_measurements": "In HSE06, eleven vertical levels in amorphous oxides were 0.9 eV from measured absorption, photoemission and detrapping energies (root mean square), which misses our bar of 0.6, though an absorption also has the attraction that these leave out. The error in a change was 1.2 eV, against 2.1 for predicting none. HSE06's thermodynamic levels in two silicate glasses failed against redox potentials in melts: under 80% of pairs were in order, and changes were worse than predicting none. A melt compensates each charge and these cells don't, and the errors follow the defect's charge, by about 1 eV for each unit.", "definitions": "A level is the Fermi level at which two relaxed charges are equal in energy, whatever barrier lies between them. A vertical level keeps the atoms of its first charge, and has no attraction between electron and hole. Each method's edges are its own highest filled and lowest empty levels of the same cell with nothing added. They can be tail states, and they and the film's own traps can lie on the miscoordinated atoms that a fast quench leaves. U is the level at which a charge gains an electron less that at which it loses one. It is given only at sites where every carrier is on or beside the defect, and the spin on the Ti changes in both steps with no bond between anions made or broken, so its mean needn't be the difference of the mean levels. A carrier counts as spread if under about half of it lies in a sphere of 15 atoms' volume. So small a cell can't hold a shallow, hydrogen-like state. A state with no unpaired electron is spin-restricted. Each method has its own state of each charge, which is the lowest that it found, except that one with a spread carrier has to be 0.7 eV lower to count, and one with a carrier trapped elsewhere 0.5 eV. Charges that weren't tried can be lower, as the film itself can trap further carriers. A bond is any contact within 0.45 Å of the covalent radii's sum that no third atom bridges at over 80°. Formation energies have the Fermi level at the method's own valence edge, and exchange atoms with ω-Ti. They leave out what the glass itself gained, where undoing the defect shows a gain. If the Ti held all the change, its formal valence would be the charge. An atom's spin or share is that in its Voronoi cell.", "charges_tried": ["+4", "+3", "+2", "+1", "0"], "site": "1 of 6", "place_angstrom": [4.08, 5.82, 5.24], "the_host_cells_atoms_by_number_of_bonds_in_r2scan": {"Al": {"4": 18, "5": 3}, "La": {"6": 6, "7": 9, "8": 5, "9": 1}, "O": {"3": 19, "4": 42, "5": 2}}, "structure_before_relaxing_made_from_the_r2scan_host": {"lattice_angstrom": [[11.308, -0.097, 0.206], [-0.097, 11.416, 0.007], [0.204, 0.007, 11.607]], "positions_angstrom": {"Al1": [1.47, 2.74, 6.25], "Al2": [2.61, 8.55, 4.9], "Al3": [5.11, 5.37, 9.05], "Al4": [10.72, 0.56, 5.37], "Al5": [3.9, 3.0, 1.41], "Al6": [9.84, 9.94, 7.42], "Al7": [2.59, 4.5, 3.79], "Al8": [10.85, 7.65, 5.43], "Al9": [9.4, 4.23, 0.49], "Al10": [3.88, 0.74, 11.05], "Al11": [4.68, 2.21, 4.29], "Al12": [1.26, 10.45, 0.66], "Al13": [3.54, 9.13, 10.35], "Al14": [1.08, 6.88, 10.67], "Al15": [7.06, 7.38, 7.76], "Al16": [10.46, 9.15, 10.4], "Al17": [0.74, 9.8, 3.15], "Al18": [0.61, 4.41, 1.35], "Al19": [4.67, 7.02, 3.39], "Al20": [3.34, 0.16, 5.91], "Al21": [7.64, 9.97, 2.11], "La22": [6.93, 4.98, 2.39], "La23": [7.05, 3.17, 10.75], "La24": [7.0, 4.27, 6.32], "La25": [4.63, 10.68, 2.52], "La26": [1.61, 1.46, 2.86], "La27": [2.09, 5.69, 7.29], "La28": [3.55, 5.96, 0.56], "La29": [10.14, 7.19, 1.77], "La30": [7.06, 10.79, 10.01], "La31": [7.03, 7.64, 11.42], "La32": [4.37, 8.85, 7.37], "La33": [9.77, 5.81, 8.59], "La34": [1.37, 3.31, 9.9], "La35": [1.24, 11.2, 8.58], "La36": [10.24, 0.76, 11.65], "La37": [6.98, 11.3, 6.13], "La38": [7.73, 7.98, 4.71], "La39": [4.73, 2.14, 8.08], "La40": [10.33, 4.53, 4.85], "La41": [9.42, 1.89, 8.11], "La42": [8.16, 1.67, 3.16], "O43": [8.83, -0.09, 1.9], "O44": [5.46, 1.11, 10.31], "O45": [1.05, 4.07, 3.05], "O46": [3.28, 5.95, 3.18], "O47": [8.37, 1.33, 10.23], "O48": [6.22, 4.05, 8.69], "O49": [2.42, 3.74, 0.78], "O50": [3.03, 7.37, 6.08], "O51": [0.83, 0.72, 0.96], "O52": [9.27, 3.98, 6.99], "O53": [4.03, 8.61, 3.82], "O54": [9.3, 4.18, 10.26], "O55": [8.14, 8.28, 2.21], "O56": [8.94, 9.78, 10.97], "O57": [5.25, 9.03, 9.96], "O58": [11.01, 3.25, 0.4], "O59": [10.76, 9.21, 8.68], "O60": [0.01, 11.2, 3.86], "O61": [0.2, 9.25, 1.59], "O62": [5.29, 3.91, 0.98], "O63": [2.28, 4.11, 5.46], "O64": [8.03, 6.43, 6.65], "O65": [5.95, 1.5, 3.35], "O66": [5.06, 2.96, 5.77], "O67": [0.86, 5.82, 9.3], "O68": [6.89, 10.2, 3.76], "O69": [5.47, 5.98, 10.64], "O70": [3.55, 4.52, 8.88], "O71": [0.3, 2.2, 5.05], "O72": [9.04, 0.99, 5.26], "O73": [10.21, 4.85, 2.09], "O74": [9.87, 6.86, 4.19], "O75": [2.8, 9.53, 8.83], "O76": [7.05, 1.78, 7.45], "O77": [2.47, 1.4, 6.81], "O78": [3.68, 3.2, 3.19], "O79": [5.31, 6.98, 1.72], "O80": [2.21, 10.49, 2.44], "O81": [11.23, 1.38, 9.61], "O82": [0.78, 3.56, 7.61], "O83": [0.45, 10.33, 10.75], "O84": [5.43, 6.63, 7.86], "O85": [3.59, 0.8, 4.32], "O86": [8.13, 3.95, 4.2], "O87": [8.21, 5.77, 0.66], "O88": [6.28, 10.05, 0.96], "O89": [6.06, 6.34, 4.24], "O90": [0.99, 5.96, 0.57], "O91": [4.71, 11.34, 6.86], "O92": [3.79, 1.29, 1.13], "O93": [8.23, 3.04, 1.16], "O94": [2.86, 1.42, 9.79], "O95": [11.26, 6.31, 6.47], "O96": [3.17, 10.48, 11.45], "O97": [10.81, 7.54, 10.97], "O98": [0.94, 8.45, 4.29], "O99": [9.76, 8.92, 5.99], "O100": [7.98, 7.35, 9.24], "O101": [2.65, 7.69, 10.85], "O102": [6.69, 8.86, 6.8], "O103": [10.95, -0.05, 6.99], "O104": [2.56, 10.01, 5.87], "O105": [8.41, 10.8, 7.94], "Ti106": [4.08, 5.82, 5.24]}}, "gap_in_hse06_ev": 5.22, "gap_in_r2scan_ev": 4.06, "levels": [{"charges": "+4/+3", "above_valence_edge_in_hse06_ev": 2.66, "below_conduction_edge_in_hse06_ev": 2.56, "above_valence_edge_in_r2scan_ev": 2.14}, {"charges": "+3/+2", "above_valence_edge_in_hse06_ev": 3.95, "below_conduction_edge_in_hse06_ev": 1.27, "above_valence_edge_in_r2scan_ev": 3.12}, {"charges": "+2/+1", "above_valence_edge_in_hse06_ev": 4.45, "below_conduction_edge_in_hse06_ev": 0.77, "above_valence_edge_in_r2scan_ev": 3.52}, {"charges": "+1/0", "above_valence_edge_in_hse06_ev": 4.31, "below_conduction_edge_in_hse06_ev": 0.91, "above_valence_edge_in_r2scan_ev": 3.57, "notes_on_hse06": ["Here a carrier lies mainly on the film's atoms beyond the defect's first neighbours at charge 0, in a trap that the film has anyway or that the defect made."]}, {"charges": "+2/0", "above_valence_edge_in_hse06_ev": 4.38, "below_conduction_edge_in_hse06_ev": 0.84, "above_valence_edge_in_r2scan_ev": 3.54, "notes_on_hse06": ["Here a carrier lies mainly on the film's atoms beyond the defect's first neighbours at charge 0, in a trap that the film has anyway or that the defect made."]}], "vertical_levels": [{"from_charge": "+4", "to_charge": "+3", "above_valence_edge_in_hse06_ev": 4.3, "below_conduction_edge_in_hse06_ev": 0.91}, {"from_charge": "+3", "to_charge": "+4", "above_valence_edge_in_hse06_ev": 1.19, "below_conduction_edge_in_hse06_ev": 4.02}, {"from_charge": "+2", "to_charge": "+3", "above_valence_edge_in_hse06_ev": 2.51, "below_conduction_edge_in_hse06_ev": 2.71}, {"from_charge": "+1", "to_charge": "+2", "above_valence_edge_in_hse06_ev": 2.99, "below_conduction_edge_in_hse06_ev": 2.23}], "u_by_charge_in_hse06_ev": {"+3": 1.29, "+2": 0.5}, "states_in_hse06": [{"charge": "+4", "unpaired_electrons": 0, "lowest_of_the_charges_tried_at_fermi_levels": "below 2.66 eV", "formation_energy_in_r2scan_ev": -9.91, "correction_included_in_hse06_ev": 2.3, "bonds_of_the_added_Ti": "O at 1.70, O at 1.87, O at 1.98, O at 2.00, O at 2.09 Å", "unpaired_electrons_tried_in_either_method": [0], "starts": {"HSE06": 1, "r²SCAN": 8}, "largest_force_ev_per_angstrom": 0.031, "relaxed_positions_of_atoms_that_moved_over_0.15_angstrom": {"Al3": [5.25, 5.12, 8.86], "Al4": [10.51, 0.67, 5.43], "Al5": [3.99, 2.87, 1.61], "Al6": [9.61, 10.01, 7.46], "Al7": [2.72, 4.41, 3.78], "Al9": [9.49, 4.31, 0.62], "Al10": [3.76, 0.73, 11.14], "Al11": [4.98, 2.23, 4.49], "Al12": [1.03, 10.43, 0.55], "Al13": [3.49, 9.12, 10.5], "Al15": [6.99, 7.28, 7.53], "Al16": [10.31, 9.09, 10.37], "Al17": [0.68, 10.0, 3.36], "Al19": [4.47, 7.11, 2.87], "Al20": [3.6, 0.07, 5.91], "Al21": [7.55, 10.04, 1.97], "La22": [6.87, 4.81, 2.5], "La23": [7.15, 3.39, 10.8], "La24": [7.34, 3.8, 6.15], "La25": [4.43, 10.61, 2.46], "La26": [1.45, 1.54, 2.87], "La28": [3.67, 5.64, 0.22], "La29": [10.17, 7.34, 1.75], "La30": [6.95, 10.84, 10.22], "La31": [7.1, 7.5, 11.31], "La32": [4.33, 8.94, 7.66], "La33": [9.93, 5.78, 8.66], "La36": [10.23, 1.02, 11.68], "La37": [6.75, 11.25, 6.0], "La38": [7.84, 8.17, 4.51], "La39": [4.5, 2.06, 8.27], "La40": [10.56, 4.7, 4.71], "La41": [9.55, 1.92, 8.21], "O43": [8.64, 0.0, 1.6], "O44": [5.3, 1.08, 10.31], "O46": [3.44, 5.72, 2.92], "O47": [8.3, 1.44, 10.11], "O48": [6.28, 3.73, 8.47], "O49": [2.49, 3.55, 0.94], "O50": [3.51, 7.23, 5.78], "O52": [9.37, 4.06, 7.15], "O53": [3.68, 8.56, 3.37], "O54": [9.5, 4.22, 10.39], "O56": [8.68, 9.35, 10.9], "O58": [11.05, 3.15, 0.59], "O59": [10.61, 9.3, 8.68], "O60": [-0.45, 11.27, 3.83], "O61": [0.45, 9.29, 1.76], "O64": [7.19, 6.25, 6.09], "O65": [6.29, 2.55, 3.42], "O66": [5.0, 4.63, 5.37], "O67": [0.95, 5.89, 9.16], "O68": [6.96, 10.4, 3.69], "O69": [5.79, 5.62, 10.42], "O72": [8.81, 1.23, 5.5], "O73": [10.43, 5.07, 2.01], "O74": [9.95, 7.03, 4.18], "O75": [2.65, 9.56, 9.02], "O76": [5.72, 2.11, 6.12], "O77": [2.58, 1.36, 6.54], "O78": [3.65, 2.92, 3.41], "O79": [5.22, 6.99, 1.32], "O80": [2.18, 10.88, 3.27], "O82": [0.99, 3.5, 7.67], "O83": [0.16, 10.39, 10.76], "O84": [5.3, 6.51, 7.72], "O85": [4.53, 0.51, 4.49], "O86": [8.49, 4.06, 4.1], "O89": [5.84, 6.84, 3.97], "O90": [1.19, 5.64, 0.21], "O91": [4.71, 11.25, 7.25], "O94": [2.71, 1.39, 9.88], "O96": [3.02, 10.45, 11.63], "O98": [0.94, 8.63, 4.53], "O99": [9.59, 8.89, 6.1], "O100": [7.99, 7.09, 8.88], "O102": [6.52, 8.75, 6.62], "O103": [10.78, 0.0, 7.02], "O104": [2.89, 9.87, 5.95], "O105": [8.14, 10.91, 7.89], "Ti106": [5.24, 6.28, 5.65]}}, {"charge": "+3", "unpaired_electrons": 1, "carriers": "on or beside the defect", "lowest_of_the_charges_tried_at_fermi_levels": "above 2.66 eV and below 3.95 eV", "formation_energy_in_r2scan_ev": -7.76, "correction_included_in_hse06_ev": 1.38, "bonds_of_the_added_Ti": "O at 1.84, O at 1.97, O at 2.10, O at 2.13, O at 2.15 Å", "atoms_with_most_spin": [{"atom": "Ti106", "spin": 0.88}], "unpaired_electrons_tried_in_either_method": [1], "starts": {"HSE06": 1, "r²SCAN": 11}, "largest_force_ev_per_angstrom": 0.042, "relaxed_positions_of_atoms_that_moved_over_0.15_angstrom": {"Al3": [5.2, 5.12, 8.87], "Al4": [10.55, 0.67, 5.44], "Al5": [3.93, 2.9, 1.56], "Al6": [9.61, 10.0, 7.44], "Al9": [9.43, 4.3, 0.64], "Al10": [3.73, 0.71, 11.12], "Al11": [5.01, 2.42, 4.51], "Al12": [1.0, 10.46, 0.54], "Al15": [6.94, 7.2, 7.49], "Al16": [10.27, 9.09, 10.37], "Al17": [0.68, 9.99, 3.34], "Al19": [4.5, 7.16, 2.88], "Al20": [3.59, 0.11, 5.92], "Al21": [7.56, 10.04, 1.96], "La22": [6.79, 4.72, 2.6], "La23": [7.12, 3.4, 10.83], "La24": [7.36, 3.81, 6.24], "La25": [4.47, 10.71, 2.52], "La26": [1.48, 1.54, 2.87], "La28": [3.62, 5.71, 0.26], "La30": [6.92, 10.82, 10.21], "La31": [7.07, 7.46, 11.32], "La32": [4.32, 8.9, 7.59], "La33": [9.91, 5.77, 8.69], "La36": [10.18, 1.08, 11.69], "La37": [6.76, 11.25, 6.0], "La38": [7.79, 8.11, 4.52], "La39": [4.52, 2.04, 8.27], "La40": [10.52, 4.68, 4.71], "La41": [9.54, 1.88, 8.21], "O43": [8.72, -0.05, 1.63], "O44": [5.28, 1.06, 10.31], "O46": [3.42, 5.78, 2.94], "O47": [8.27, 1.43, 10.11], "O48": [6.26, 3.73, 8.51], "O49": [2.44, 3.62, 0.88], "O50": [3.4, 7.22, 5.8], "O52": [9.42, 4.04, 7.18], "O53": [3.75, 8.62, 3.42], "O54": [9.41, 4.24, 10.4], "O56": [8.63, 9.33, 10.87], "O59": [10.58, 9.28, 8.67], "O60": [-0.4, 11.28, 3.83], "O61": [0.41, 9.3, 1.74], "O64": [7.21, 6.2, 6.05], "O65": [6.22, 2.38, 3.25], "O66": [5.17, 4.32, 4.99], "O68": [6.95, 10.41, 3.68], "O69": [5.72, 5.64, 10.43], "O72": [8.86, 1.2, 5.52], "O73": [10.34, 5.02, 2.08], "O74": [9.93, 7.0, 4.19], "O75": [2.65, 9.56, 8.96], "O76": [5.84, 2.05, 6.12], "O77": [2.58, 1.38, 6.62], "O78": [3.6, 2.95, 3.33], "O79": [5.11, 7.13, 1.26], "O80": [2.17, 10.86, 3.16], "O82": [0.98, 3.54, 7.66], "O83": [0.13, 10.39, 10.75], "O84": [5.24, 6.44, 7.68], "O85": [4.43, 0.67, 4.51], "O86": [8.45, 3.95, 4.14], "O87": [8.07, 5.63, 0.8], "O88": [6.15, 10.14, 0.92], "O89": [5.9, 6.78, 3.86], "O90": [1.11, 5.88, 0.46], "O91": [4.72, 11.24, 7.24], "O93": [8.36, 2.95, 1.2], "O94": [2.71, 1.37, 9.85], "O96": [2.97, 10.45, 11.57], "O98": [0.93, 8.63, 4.5], "O99": [9.59, 8.89, 6.08], "O100": [7.93, 7.01, 8.86], "O102": [6.53, 8.72, 6.64], "O103": [10.81, -0.02, 7.02], "O104": [2.88, 9.91, 5.91], "O105": [8.16, 10.91, 7.88], "Ti106": [5.17, 6.07, 5.56]}}, {"charge": "+2", "unpaired_electrons": 2, "carriers": "on or beside the defect", "lowest_of_the_charges_tried_at_fermi_levels": "above 3.95 eV and below 4.38 eV", "formation_energy_in_r2scan_ev": -4.65, "correction_included_in_hse06_ev": 0.73, "bonds_of_the_added_Ti": "O at 2.06, O at 2.09, O at 2.15, O at 2.19, O at 2.22 Å", "atoms_with_most_spin": [{"atom": "Ti106", "spin": 1.55}], "unpaired_electrons_tried_in_either_method": [0, 2], "starts": {"HSE06": 2, "r²SCAN": 17}, "largest_force_ev_per_angstrom": 0.036, "relaxed_positions_of_atoms_that_moved_over_0.15_angstrom": {"Al3": [5.21, 5.14, 8.89], "Al4": [10.58, 0.63, 5.44], "Al5": [3.92, 2.88, 1.53], "Al6": [9.62, 9.98, 7.44], "Al7": [2.74, 4.43, 3.76], "Al9": [9.43, 4.29, 0.64], "Al10": [3.72, 0.69, 11.1], "Al11": [5.04, 2.42, 4.46], "Al12": [0.98, 10.46, 0.55], "Al15": [6.96, 7.25, 7.52], "Al16": [10.26, 9.09, 10.37], "Al17": [0.7, 9.95, 3.31], "Al19": [4.53, 7.16, 2.87], "Al20": [3.59, 0.12, 5.95], "Al21": [7.59, 10.03, 1.96], "La22": [6.74, 4.64, 2.66], "La23": [7.12, 3.41, 10.84], "La24": [7.26, 3.88, 6.27], "La28": [3.61, 5.72, 0.24], "La30": [6.91, 10.81, 10.2], "La31": [7.09, 7.45, 11.35], "La32": [4.32, 8.9, 7.6], "La33": [9.91, 5.76, 8.66], "La36": [10.17, 1.09, 11.67], "La37": [6.77, 11.24, 6.01], "La38": [7.76, 8.08, 4.51], "La39": [4.52, 2.05, 8.27], "La40": [10.49, 4.64, 4.72], "La42": [8.29, 1.55, 3.18], "O43": [8.78, -0.08, 1.64], "O44": [5.26, 1.05, 10.3], "O46": [3.42, 5.8, 2.96], "O47": [8.26, 1.43, 10.09], "O48": [6.25, 3.73, 8.54], "O50": [3.37, 7.26, 5.87], "O52": [9.4, 4.03, 7.16], "O53": [3.82, 8.63, 3.49], "O54": [9.4, 4.25, 10.4], "O56": [8.62, 9.34, 10.87], "O59": [10.58, 9.27, 8.68], "O60": [-0.35, 11.25, 3.84], "O61": [0.39, 9.27, 1.72], "O64": [7.27, 6.25, 6.1], "O65": [6.2, 2.17, 3.15], "O66": [5.36, 4.24, 4.72], "O68": [6.96, 10.39, 3.68], "O69": [5.76, 5.64, 10.46], "O72": [8.88, 1.13, 5.51], "O73": [10.34, 4.98, 2.1], "O75": [2.64, 9.55, 8.96], "O76": [5.85, 2.04, 6.12], "O77": [2.57, 1.36, 6.66], "O78": [3.59, 2.93, 3.29], "O79": [5.04, 7.2, 1.21], "O80": [2.19, 10.81, 3.08], "O82": [0.99, 3.54, 7.64], "O83": [0.11, 10.4, 10.75], "O84": [5.28, 6.52, 7.78], "O85": [4.38, 0.68, 4.52], "O86": [8.43, 3.88, 4.16], "O87": [8.11, 5.65, 0.82], "O88": [6.18, 10.18, 0.93], "O89": [5.96, 6.72, 3.78], "O90": [1.08, 5.88, 0.46], "O91": [4.72, 11.25, 7.25], "O93": [8.37, 2.93, 1.18], "O94": [2.69, 1.37, 9.84], "O96": [2.95, 10.44, 11.56], "O98": [0.95, 8.6, 4.48], "O99": [9.61, 8.88, 6.07], "O100": [7.97, 7.06, 8.89], "O102": [6.54, 8.77, 6.65], "O104": [2.85, 9.94, 5.92], "O105": [8.17, 10.91, 7.89], "Ti106": [5.15, 6.09, 5.6]}}, {"charge": "+1", "unpaired_electrons": 3, "carriers": "on or beside the defect", "formation_energy_in_r2scan_ev": -1.13, "correction_included_in_hse06_ev": 0.3, "bonds_of_the_added_Ti": "O at 2.16, O at 2.27, O at 2.31, O at 2.32, O at 2.38 Å", "atoms_with_most_spin": [{"atom": "Ti106", "spin": 2.14}, {"atom": "La27", "spin": 0.17, "from_the_added_atom_angstrom": 3.0, "bonds": "O at 2.31, O at 2.35, O at 2.40, O at 2.44, O at 2.60, O at 2.63 Å"}, {"atom": "La24", "spin": 0.11, "from_the_added_atom_angstrom": 3.1, "bonds": "O at 2.36, O at 2.40, O at 2.44, O at 2.44, O at 2.44, O at 2.59 Å"}], "other_minima": [{"uncorrected_energy_over_this_in_hse06_ev": -0.26, "unpaired_electrons": 1, "carriers": "some trapped elsewhere in the film"}, {"uncorrected_energy_over_this_in_hse06_ev": -0.26, "unpaired_electrons": 3, "carriers": "some trapped elsewhere in the film"}], "unpaired_electrons_tried_in_either_method": [1, 3], "starts": {"HSE06": 5, "r²SCAN": 21}, "largest_force_ev_per_angstrom": 0.019, "relaxed_positions_of_atoms_that_moved_over_0.15_angstrom": {"Al1": [1.71, 2.82, 6.22], "Al7": [2.51, 4.5, 3.66], "Al11": [4.75, 2.37, 4.22], "Al19": [4.6, 6.97, 3.2], "Al20": [3.54, 0.12, 5.81], "La22": [6.8, 4.76, 2.44], "La24": [7.19, 4.03, 6.37], "La25": [4.58, 10.57, 2.41], "La27": [1.96, 5.81, 7.48], "La28": [3.57, 5.85, 0.3], "La38": [7.73, 7.83, 4.71], "O46": [3.22, 5.91, 3.02], "O48": [6.04, 3.93, 8.7], "O50": [3.22, 7.26, 5.98], "O52": [9.42, 3.92, 7.12], "O53": [3.98, 8.55, 3.61], "O54": [9.14, 4.28, 10.35], "O55": [8.16, 8.39, 2.38], "O62": [5.19, 3.89, 0.85], "O63": [2.44, 4.28, 5.4], "O65": [6.15, 2.33, 3.25], "O66": [4.97, 3.26, 5.69], "O67": [0.65, 5.81, 9.38], "O68": [6.8, 10.49, 3.68], "O69": [5.66, 5.99, 10.54], "O70": [3.4, 4.92, 9.45], "O71": [0.44, 2.24, 5.12], "O76": [7.04, 1.77, 7.28], "O77": [2.65, 1.38, 6.65], "O79": [5.34, 6.86, 1.61], "O82": [1.2, 3.6, 7.66], "O84": [5.39, 6.53, 7.73], "O85": [3.99, 0.77, 4.26], "O86": [8.29, 4.02, 4.25], "O87": [8.15, 5.79, 0.84], "O89": [5.83, 6.29, 4.29], "O104": [2.79, 9.96, 5.75], "Ti106": [4.45, 5.35, 5.89]}}, {"charge": "0", "unpaired_electrons": 2, "carriers": "some trapped elsewhere in the film", "lowest_of_the_charges_tried_at_fermi_levels": "above 4.38 eV", "formation_energy_in_r2scan_ev": 2.44, "bonds_of_the_added_Ti": "O at 2.01, O at 2.11, O at 2.16, O at 2.16, O at 2.23 Å", "atoms_with_most_spin": [{"atom": "Ti106", "spin": 1.51}, {"atom": "La42", "spin": 0.22, "from_the_added_atom_angstrom": 6.0, "bonds": "O at 2.25, O at 2.28, O at 2.45, O at 2.50, O at 2.52, O at 2.85 Å"}, {"atom": "La26", "spin": 0.2, "from_the_added_atom_angstrom": 6.4, "bonds": "O at 2.21, O at 2.43, O at 2.54, O at 2.58, O at 2.63, O at 2.69, O at 2.94, O at 3.05, O at 3.13 Å"}, {"atom": "La37", "spin": -0.15, "from_the_added_atom_angstrom": 5.5, "bonds": "O at 2.35, O at 2.38, O at 2.42, O at 2.50, O at 2.56, O at 2.57 Å"}], "trapped_pairs": [{"what": "a pair of electrons", "mainly_on": [{"atom": "La37", "share": 0.15, "from_the_added_atom_angstrom": 5.5, "bonds": "O at 2.35, O at 2.38, O at 2.42, O at 2.50, O at 2.56, O at 2.57 Å"}, {"atom": "La41", "share": 0.14, "from_the_added_atom_angstrom": 6.6, "bonds": "O at 2.27, O at 2.35, O at 2.39, O at 2.59, O at 2.68, O at 2.84 Å"}, {"atom": "La39", "share": 0.13, "from_the_added_atom_angstrom": 4.8, "bonds": "O at 2.40, O at 2.41, O at 2.46, O at 2.50, O at 2.51, O at 2.60, O at 2.89 Å"}]}], "other_minima": [{"uncorrected_energy_over_this_in_hse06_ev": 0.13, "unpaired_electrons": 2}, {"uncorrected_energy_over_this_in_hse06_ev": 0.16, "unpaired_electrons": 2}, {"uncorrected_energy_over_this_in_hse06_ev": 0.16, "unpaired_electrons": 4}, {"uncorrected_energy_over_this_in_hse06_ev": 0.59, "unpaired_electrons": 4, "carriers": "some away from the defect"}], "unpaired_electrons_tried_in_either_method": [0, 2, 4], "starts": {"HSE06": 5, "r²SCAN": 20}, "largest_force_ev_per_angstrom": 0.029, "relaxed_positions_of_atoms_that_moved_over_0.15_angstrom": {"Al2": [2.74, 8.53, 4.82], "Al3": [5.19, 5.21, 8.91], "Al7": [2.73, 4.5, 3.74], "Al9": [9.36, 4.33, 0.61], "Al11": [4.95, 2.44, 4.34], "Al15": [6.97, 7.24, 7.53], "Al19": [4.57, 7.21, 2.87], "Al20": [3.57, 0.15, 5.89], "Al21": [7.59, 10.06, 2.0], "La22": [6.71, 4.64, 2.62], "La24": [7.23, 3.79, 6.29], "La25": [4.52, 10.78, 2.46], "La26": [1.46, 1.53, 2.89], "La28": [3.62, 5.76, 0.23], "La30": [7.01, 10.81, 10.16], "La31": [7.13, 7.46, 11.33], "La32": [4.34, 8.92, 7.52], "La33": [9.89, 5.71, 8.65], "La36": [10.26, 1.13, 11.78], "La38": [7.78, 8.08, 4.54], "La39": [4.64, 2.0, 8.2], "La40": [10.45, 4.49, 4.61], "La41": [9.51, 1.8, 8.2], "La42": [8.26, 1.55, 3.2], "O43": [8.81, -0.08, 1.69], "O45": [1.13, 4.2, 3.07], "O46": [3.43, 5.88, 2.95], "O48": [6.19, 3.81, 8.52], "O50": [3.41, 7.25, 5.85], "O52": [9.38, 3.96, 7.17], "O53": [3.85, 8.67, 3.47], "O54": [9.23, 4.3, 10.38], "O56": [8.7, 9.37, 10.91], "O58": [11.01, 3.41, 0.35], "O60": [-0.13, 11.19, 3.96], "O64": [7.27, 6.22, 6.13], "O65": [6.11, 2.19, 3.04], "O66": [5.33, 4.27, 4.67], "O68": [6.95, 10.44, 3.7], "O69": [5.77, 5.72, 10.45], "O70": [3.56, 4.54, 9.07], "O72": [8.96, 1.1, 5.5], "O76": [5.71, 2.0, 5.93], "O77": [2.61, 1.38, 6.72], "O78": [3.55, 3.03, 3.21], "O79": [5.07, 7.23, 1.21], "O80": [2.09, 10.66, 2.53], "O82": [1.07, 3.58, 7.66], "O83": [0.26, 10.39, 10.84], "O84": [5.28, 6.57, 7.78], "O85": [4.04, 0.77, 4.34], "O86": [8.33, 3.87, 4.15], "O87": [8.15, 5.75, 0.86], "O88": [6.2, 10.2, 0.93], "O89": [5.97, 6.76, 3.81], "O91": [4.73, 11.21, 7.13], "O100": [8.0, 7.08, 8.88], "O102": [6.59, 8.77, 6.67], "O104": [2.83, 9.96, 5.81], "Ti106": [5.18, 6.04, 5.62]}}]}